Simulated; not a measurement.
{"formula": "BaY2O4", "space_group": "Pnma", "property": "point defect", "of": {"defect": "interstitial O"}, "method": {"name": "r²SCAN supercell at one k-point, searched from several starting structures in PBEsol, corrected for its size, and set against HSE06's band edges, with the energies of the states that are stable or nearly so from a larger supercell of 168 atoms", "program": "VASP 6.6.1, with our DFT code for the band edges and the permittivity, and pydefect 0.10.1 for the correction", "known_error": "This sort of defect wasn't checked systematically, but donors' levels deeper than 0.1 eV were 0.4 eV from measured ones on average, and anion vacancies' 0.6 eV; formation energies were 0.5 eV off for Schottky and Frenkel pairs, nearly all in halides, and a like calculation of neutral oxygen vacancies was 0.8 eV off; those tests had no larger supercell."}, "notes": ["Charges from 0 to −2 were calculated, in a supercell of 84 atoms whose images lie 10.4 Å apart. There, at one mean-value k-point, away from Γ, VASP relaxed 30 defect structures with PBEsol, and then, with r²SCAN, the best at each charge that the defect held. A relaxation stops, often at its first step in the second functional, once it is predicted to gain under 4 meV more in the first or 8 meV in the second, and that gain is counted. One that runs out of steps may have up to 50 meV left. The size correction (after Kumagai and Oba) uses a static permittivity of 17.5 to 18.7 by axis.", "The remaining notes are on the crystal's structure and ground state.", "The gap in r²SCAN is typically 20 to 30% too narrow, by our tests."], "caution": "Some of these results are doubtful; see the notes after them.", "values": {"host_band_gap_eV": 4.84, "stable_charges": [0, -1, -2], "further_charges_may_be_stable": true, "transition_levels": [{"charges": "0/-1", "above_valence_band_eV": 2.62, "below_conduction_band_eV": 2.22}, {"charges": "-1/-2", "above_valence_band_eV": 2.72, "below_conduction_band_eV": 2.12}], "formation_energy_with_fermi_level_at_valence_band_top_eV": {"0": 1.49, "-1": 4.11, "-2": 6.83}, "formation_energy_with_fermi_level_in_mid_gap_eV": 1.49, "growth_for_these_energies": {"favours_the_defect": "most", "chemical_potentials_from_elements_at_0_K_eV": {"O": -1.1}, "in_equilibrium_with": ["O₂ gas at 1000 K and 1 bar"]}, "opposite_growth": {"chemical_potentials_from_elements_at_0_K_eV": {"O": -5.74}, "in_equilibrium_with": ["elemental Ba", "solid Y₂O₃ from the Materials Project"], "adds_to_formation_energy_eV": 4.64}, "unpaired_electrons": {"0": 0, "-1": 1, "-2": 0}, "capture_of_a_carrier": {"charge_before": -1, "captures": "hole", "zero_phonon_line_eV": 2.62, "relaxation_energy_eV": 1.97, "mean_phonon_energy_meV": 33, "huang_rhys_factor": 59.4, "classical_barrier_to_nonradiative_capture_eV": 0.05, "emission_peak_if_radiative_eV": null, "emission_width_at_300_K_eV": null}}, "structure": {"cell": {"a": 10.412, "b": 3.455, "c": 12.127}, "sites": [["Ba", "4c", 0.2468, 0.25, 0.1491], ["Y", "4c", 0.0735, 0.25, 0.3889], ["Y", "4c", 0.078, 0.25, 0.8911], ["O", "4c", 0.0709, 0.25, 0.5742], ["O", "4c", 0.2906, 0.25, 0.8405], ["O", "4c", 0.384, 0.25, 0.5183], ["O", "4c", 0.4813, 0.25, 0.283]], "relaxed_in": "r²SCAN", "starting_structure": "a calculated one from the Materials Project"}, "ground_state": {"method": "r²SCAN", "program": "our DFT code", "energy_above_hull_meV_per_atom": 0, "magnetic_order": "none"}, "notes_on_the_results": {"notes": ["Aligned by the mean electrostatic potential, HSE06's valence-band top lies 0.76 eV below r²SCAN's, and its conduction-band bottom 0.27 eV above r²SCAN's, whose gap is 3.81 eV with the supercell's settings. Unless it is said below, a deep level stays put while those edges move, so its depth changes by that edge's shift.", "With r²SCAN, VASP also relaxed the states that are stable or nearly so in a larger supercell, of 168 atoms whose images lie 14.7 Å apart, and corrected them likewise. That changed their energies by −0.01 eV at 0, 0.00 eV at −1 and 0.00 eV at −2. The results include those changes, while the structures, the relaxation that follows a capture and any other state's energy are the first cell's. Counting from the valence-band top, the first cell alone gave (0/−1) at 2.61 eV; (−1/−2) at 2.72 eV.", "At a charge of −2, it has 3 Y at 2.33 to 2.36 Å, 3 O at 2.47 to 2.59 Å and 2 Ba at 2.55 Å, and one O atom has moved 1.1 Å away from it. At a charge of −1, with one unpaired electron and 86% of the atoms' spin on two O, it has 1 O at 1.99 Å and 3 Y at 2.25 to 2.30 Å. At a charge of 0, it has 1 O at 1.49 Å.", "From its element at 0 K, whatever else that would form, it costs 1.10 eV less.", "At a charge of −1 the defect can capture a hole from the valence-band top, which frees 2.62 eV. The atoms then move, by 2.9 amu^½ Å in mass-weighted distance, and give 1.97 eV to phonons, so the emission peaks at 0.65 eV. Of that relaxation, 0.28 eV is the correction for the cell's size, mostly for the ions' polarisation beyond it. The motion and its forces are only those within the cell. By the forces that set off that motion, the phonons' mean energy is 33 meV, and so the Huang–Rhys factor is 59. That makes the band 0.60 eV wide at half its height in the cold, and 0.80 eV at 300 K. The two states' parabolas cross 0.05 eV up, which is the classical barrier to capture without light. Any error in HSE06's gap passes into these energies. Stiff modes rule the phonons' mean energy, so the Huang–Rhys factor is a lower bound. By these energies so much of what the capture frees goes to phonons that it would hardly give light, so its peak and width are only for information. The hole is taken from its band's edge, though by this method it first traps itself in this crystal, by 0.46 eV, which would lower the zero-phonon line by as much. In our tests in GaN, this method's emission peaks were 0.15 to 0.9 eV too low.", "No run was made at a positive charge, since the search stops where PBEsol shows no level of the defect's own for more holes, so such a state isn't ruled out.", "O₂ is taken as no richer than at 1000 K and 1 bar, and all else is at 0 K. With the Fermi level less than 1.42 eV below the conduction-band bottom its energy is below zero, so it would form until it had pushed the Fermi level back.", "The charge −1 is stable by only 0.05 eV, which is within this method's error, so it may not be stable at all. Each charge's spin was chosen at a k-point that splits degenerate levels, and in PBEsol unless another came close there, so a higher one may be the true one. Only its likeliest places were calculated, so a lower one may have been missed. Only the nearest neighbours are listed, so longer bonds may be left out. HSE06 often makes so wide a gap too narrow, by a few tenths of an eV or, in the widest, by over 2 eV, so levels may lie further from one edge or both than is given, and one just inside the true gap may be missed. The edges' error also passes into the formation energies of charged states, and of those with a shallow or localised carrier.", "The remaining notes are on the crystal's structure and ground state.", "Learned potentials relaxed some other structures of this formula and put them higher, and DFT didn't calculate them, so one may still be lower."]}, "run_times": {"this_property": ["Our DFT code, r²SCAN single point (28 atoms, 24 k-points): 22 s on 4 vCPUs (Intel Xeon 6975P-C).", "Our DFT code, HSE06 single point with band energies (28 atoms, 12 k-points, bands at 4 k-points): 2.0 min on 16 vCPUs (AMD EPYC).", "Our DFT code, r²SCAN single point with band energies (28 atoms, 48 k-points, bands at 4 k-points): 22 s on 4 vCPUs (Intel Xeon 6975P-C).", "Our DFT code, r²SCAN DFPT Γ-point phonons, permittivity and Born charges with their ground state (28 atoms, 24 k-points, further k-points of its own for the field's response): 56 s on 16 vCPUs (AMD EPYC).", "pydefect, finite-size charge corrections, 20 runs: 2 to 4 s each on 4 vCPUs, summing to 48 s.", "Its runs, timed or not, include those on the perfect crystal, and any on an element, but not those behind its hull of competing phases."]}}